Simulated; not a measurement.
{"formula": "Ba2NiAu6Ge", "space_group": "R-3m", "property": "plasma frequency and Fermi velocity", "method": {"name": "r²SCAN", "program": "The DFT code and BoltzTraP2 26.3.1", "known_error": "In our tests on 28 metals, its plasma frequencies missed the measured ones by 13% in the median and were mostly too high, most of all in the magnets Fe and FeSn, at 1.7 and 2.6 times the measured."}, "notes": ["BoltzTraP2 interpolated the bands from 670 irreducible k-points. The sums over the Fermi surface are at 300 K, without spin–orbit coupling. The plasma frequency is Drude's, unscreened. All electrons are taken to have one mean free path λ, which isn't calculated. Correlations that make electrons heavier are left out."], "values": {"plasma_frequency_eV": 3.96, "rms_fermi_velocity_1e5_m_per_s": 6.08, "resistivity_times_mean_free_path_1e-16_ohm_m2": 20.3, "lowest_plasma_frequency_eV": 3.57, "highest_plasma_frequency_eV": 4.13, "resistivity_times_mean_free_path_along_best_axis_1e-16_ohm_m2": 19.0, "resistivity_times_mean_free_path_along_worst_axis_1e-16_ohm_m2": 23.2}, "structure": {"cell": {"a": 6.809, "c": 17.799}, "sites": [["Ba", "6c", 0, 0, 0.2809], ["Ni", "3a", 0, 0, 0], ["Au", "18h", 0.1414, 0.8586, 0.1043], ["Ge", "3b", 0, 0, 0.5]], "relaxed_in": "r²SCAN", "starting_structure": "a calculated one from the Alexandria database"}, "ground_state": {"method": "r²SCAN", "program": "dft", "energy_above_hull_meV_per_atom": 91, "magnetic_order": "none"}, "notes_on_the_results": {"notes": ["The plasma frequency is 4.13 eV in the ab plane and 3.57 along c, with a root mean square of 3.96. On their own k-mesh, these sums have 0.39 states per eV and atom at the Fermi level.", "The resistivity times λ is 19.0 × 10⁻¹⁶ Ω m² in the ab plane and 23.2 along c, with a harmonic mean of 20.3."]}, "run_times": {"this_property": ["r²SCAN single point with band energies (10 atoms, 6×6×6 k-mesh, bands at 44 k-points): 32 s on 4 vCPUs (Intel Xeon).", "r²SCAN single point with band energies, 6 runs (10 atoms, 6×6×6 k-mesh): from 19 s (bands at 288 k-points) to 45 s (bands at 320 k-points) on 16 vCPUs, summing to 3.0 min.", "BoltzTraP2, band interpolation and Boltzmann transport, 4 runs (10 atoms, 5 bands): from 5 s (44 irreducible k-points) to 6 s (670 irreducible k-points) on 4 vCPUs (Intel Xeon), summing to 23 s.", "Together these used 52 vCPU-minutes."]}}